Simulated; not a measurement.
{"formula": "Na2InCrS4", "space_group": "P2/m", "property": "orbital make-up of the electronic states", "method": {"name": "r²SCAN, with Löwdin's projections of the states", "program": "our DFT code", "known_error": "In our tests on 61 crystals, our DFT code and VASP agreed within 0.05 eV on a centre and 1 point on a share nine times in ten, but another choice of orbitals often changes a share by 10 to 60% of itself, and typically moves a centre by 0.1 eV, or by 0.3 for an early metal's d and 0.7 for a metal's p."}, "notes": ["Our DFT code projects the states on free atoms' orbitals, made orthogonal by Löwdin's method, and our own script averages over energy, so counts and shares are approximate.", "A shell's centre is the mean energy of the middle 80% of its filled states, over all its element's atoms, and its marks are the means around their 10% and 90% points. Its count includes its share of the bonds, so a formally empty shell has one too.", "Energies are from the valence-band top, and states are counted down to −17 eV. A shell may have gaps between its marks, so its centre is a mean and needn't be a level. Weight in a distant band can pull a mark far out, and the centre too.", "The shares of the highest filled and the lowest empty state are means over any states that are degenerate with them. Those within 0.3 eV can differ, since a flatter band nearby can outweigh that state.", "The rest of the states lies in shells that aren't named, such as most elements' outer s, or in no orbital, as between the atoms. Most metals' empty p shells aren't projected on, so their neighbours' counts and shares take in part of that weight.", "These states are calculated without spin–orbit coupling, which would split In 5p.", "The remaining notes are on the crystal's structure and ground state.", "r²SCAN can choose the wrong magnetic order, or give one to a crystal that really has none."], "caution": "The crystal's structure or ground state is in some doubt; see the notes after the results.", "structure": {"cell": {"a": 6.437, "b": 3.703, "c": 6.885, "beta": 108.18}, "sites": [["Na", "1a", 0, 0, 0], ["Na", "1e", 0.5, 0.5, 0], ["In", "1f", 0, 0.5, 0.5], ["Cr", "1g", 0.5, 0, 0.5], ["S", "2m", 0.255, 0, 0.7146], ["S", "2n", 0.2811, 0.5, 0.2946]], "relaxed_in": "r²SCAN", "starting_structure": "a calculated one from the Alexandria database"}, "values": {"filled_shells": {"In 5s": {"electrons_per_atom": 0.9, "centre_eV": -6.07, "lower_mark_eV": -12.8, "upper_mark_eV": -3.1}, "In 5p": {"electrons_per_atom": 1.6, "centre_eV": null, "lower_mark_eV": null, "upper_mark_eV": -1.6}, "Cr 3d": {"electrons_per_atom": 4.6, "centre_eV": -1.82, "lower_mark_eV": -4.4, "upper_mark_eV": -0.6}, "S 3p": {"electrons_per_atom": 4.9, "centre_eV": -2.15, "lower_mark_eV": -4.2, "upper_mark_eV": -0.5}}, "shares_within_0.3_eV_of_the_valence_band_top_percent": {"S 3p": 85, "Cr 3d": 12, "In 5p": 1, "the rest": 2}, "shares_within_0.3_eV_of_the_conduction_band_bottom_percent": {"Cr 3d": 55, "S 3p": 30, "In 5s": 1, "In 5p": 1, "the rest": 13}, "shares_of_the_highest_filled_state_percent": {"S 3p": 83, "Cr 3d": 15, "the rest": 2}, "shares_of_the_lowest_empty_state_percent": {"Cr 3d": 58, "S 3p": 23, "In 5s": 1, "the rest": 18}}, "ground_state": {"method": "r²SCAN", "program": "our DFT code", "energy_above_hull_meV_per_atom": 26, "magnetic_order": "antiferromagnetic"}, "notes_on_the_results": {"notes": ["Part of In 5p lies far down, among the s bands, which pull its lower mark down to −12.5 eV, and can pull its centre too, which comes out at −6.37 eV, so neither is given as a value.", "The remaining notes are on the crystal's structure and ground state.", "Without a U, the gap in r²SCAN of a compound with moments on an open d shell can be several times too narrow."]}, "run_times": {"this_property": ["Our DFT code, r²SCAN single point with density of states (16 atoms, 84 k-points, 630-point k-mesh for the density of states, spin-polarised): 82 s on 16 vCPUs (Intel Xeon)."]}}